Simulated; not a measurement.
{"formula": "C16H19NO2", "space_group": "C2", "property": "orbital make-up of the electronic states", "method": {"name": "r²SCAN+rVV10, with Löwdin's projections of the states", "program": "our DFT code", "known_error": "In our tests on 61 crystals, our DFT code and VASP agreed within 0.05 eV on a centre and 1 point on a share nine times in ten, but another choice of orbitals often changes a share by 10 to 60% of itself, and typically moves a centre by 0.1 eV, or by 0.3 for an early metal's d and 0.7 for a metal's p."}, "notes": ["Our DFT code projects the states on free atoms' orbitals, made orthogonal by Löwdin's method, and our own script averages over energy, so counts and shares are approximate.", "A shell's centre is the mean energy of the middle 80% of its filled states, over all its element's atoms, and its marks are the means around their 10% and 90% points. Its count includes its share of the bonds, so a formally empty shell has one too.", "What a shell has below the lowest energy that is counted, as in the 2s bands of N, O and F, is left out, so its count can be short.", "Energies are from the valence-band top, and states are counted down to −12 eV. A shell may have gaps between its marks, so its centre is a mean and needn't be a level. Weight in a distant band can pull a mark far out, and the centre too.", "The shares of the highest filled and the lowest empty state are means over any states that are degenerate with them. Those within 0.3 eV can differ, since a flatter band nearby can outweigh that state.", "The rest of the states lies in shells that aren't named, such as most elements' outer s, or in no orbital, as between the atoms.", "The remaining notes are on the crystal's structure and ground state.", "In a crystal of molecules, the gap in r²SCAN+rVV10 was typically 35 to 45% narrower than by G₀W₀ in our tests."], "values": {"filled_shells": {"C 2p": {"electrons_per_atom": 2.9, "centre_eV": -4.22, "lower_mark_eV": -8.7, "upper_mark_eV": -0.6}, "H 1s": {"electrons_per_atom": 0.7, "centre_eV": -5.32, "lower_mark_eV": -9.4, "upper_mark_eV": -2.5}, "O 2p": {"electrons_per_atom": 4.7, "centre_eV": -2.76, "lower_mark_eV": -6.9, "upper_mark_eV": -0.4}, "N 2p": {"electrons_per_atom": 3.9, "centre_eV": -6.87, "lower_mark_eV": -8.7, "upper_mark_eV": -3.0}}, "shares_within_0.3_eV_of_the_valence_band_top_percent": {"C 2p": 75, "O 2p": 20, "N 2p": 1, "H 1s": 1, "the rest": 2}, "shares_within_0.3_eV_of_the_conduction_band_bottom_percent": {"C 2p": 88, "H 1s": 2, "O 2p": 1, "N 2p": 1, "the rest": 8}, "shares_of_the_highest_filled_state_percent": {"C 2p": 71, "O 2p": 23, "N 2p": 2, "H 1s": 1, "the rest": 3}, "shares_of_the_lowest_empty_state_percent": {"C 2p": 87, "H 1s": 2, "the rest": 10}}, "structure": {"cell": {"a": 30.512, "b": 5.773, "c": 7.633, "beta": 97.59}, "sites": [["C", "4c", 0.0392, 0, 0.3484], ["C", "4c", 0.0448, 0.4383, 0.8638], ["C", "4c", 0.0584, 0.1787, 0.4543], ["C", "4c", 0.0629, 0.2488, 0.9599], ["C", "4c", 0.064, 0.8045, 0.3196], ["C", "4c", 0.0719, 0.6229, 0.8309], ["C", "4c", 0.1021, 0.1624, 0.5316], ["C", "4c", 0.1079, 0.2419, 0.0215], ["C", "4c", 0.1076, 0.7873, 0.3981], ["C", "4c", 0.1167, 0.617, 0.8939], ["C", "4c", 0.127, 0.9664, 0.5039], ["C", "4c", 0.1354, 0.4256, 0.9883], ["C", "4c", 0.1743, 0.9473, 0.5867], ["C", "4c", 0.1843, 0.4148, 0.0542], ["C", "4c", 0.1955, 0.5824, 0.2095], ["C", "4c", 0.2132, 0.4777, 0.912], ["H", "4c", 0.005, 0.0136, 0.2892], ["H", "4c", 0.0098, 0.4411, 0.8149], ["H", "4c", 0.0393, 0.3312, 0.4784], ["H", "4c", 0.0421, 0.104, 0.9869], ["H", "4c", 0.0497, 0.6653, 0.2352], ["H", "4c", 0.0585, 0.7713, 0.7547], ["H", "4c", 0.1166, 0.3012, 0.6163], ["H", "4c", 0.1218, 0.0918, 0.0947], ["H", "4c", 0.1266, 0.6333, 0.3782], ["H", "4c", 0.1374, 0.7634, 0.8709], ["H", "4c", 0.1796, 0.0383, 0.7132], ["H", "4c", 0.1835, 0.7661, 0.6078], ["H", "4c", 0.192, 0.239, 0.1016], ["H", "4c", 0.1994, 0.2163, 0.434], ["H", "4c", 0.2046, 0.3738, 0.7927], ["H", "4c", 0.2022, 0.9442, 0.3513], ["H", "4c", 0.2089, 0.6598, 0.8768], ["H", "4c", 0.2378, 0.0338, 0.531], ["H", "4c", 0.2481, 0.4486, 0.9585], ["O", "4c", 0.1926, 0.7944, 0.1755], ["O", "4c", 0.2071, 0.4999, 0.3632], ["N", "4c", 0.2053, 0.0441, 0.4701]], "relaxed_in": "r²SCAN+rVV10", "starting_structure": "a measured one from the Crystallography Open Database"}, "ground_state": {"method": "r²SCAN+rVV10", "program": "our DFT code", "energy_above_hull_meV_per_atom": 123, "magnetic_order": "none"}, "notes_on_the_results": {"notes": ["The remaining notes are on the crystal's structure and ground state.", "Its volume ends 5% smaller than in the measured structure from which it began. The calculation leaves out thermal and zero-point expansion."]}, "run_times": {"this_property": ["Our DFT code, r²SCAN+rVV10 single point with density of states (76 atoms, 100 k-points, 800-point k-mesh for the density of states): 20 min on 16 vCPUs (Intel Xeon)."]}}